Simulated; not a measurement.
{"formula": "Sr2Pd4BiAs3", "space_group": "P-4m2", "property": "electric field gradients and quadrupole couplings", "method": {"name": "r²SCAN", "program": "dft", "known_error": "In our tests on 74 crystals, 83 quadrupole couplings of various elements lay typically 10% from the measured ones, and within 25% four times in five, though small ones can be far off."}, "notes": ["The gradients are for atoms at rest. Vzz is the tensor's principal value of largest size. A coupling is the size of eQVzz/h, for the isotope's tabulated quadrupole moment Q (Stone, IAEA, INDC(NDS)-0833, 2021, and for Bi arXiv:2503.19488). A site's number counts its element's sites in the structure's order. The gradients are calculated with harder PAW data than usual, which can change the gradients at elements other than Bi by about a tenth.", "Spin–orbit coupling is left out, which can move the gradients at and beside Bi. In our tests it moved some heavy elements' by next to nothing, and Bi's in Bi₂Se₃ by over half."], "caution": "Some of these results are doubtful; see the notes after them.", "values": {"sites": {"Sr": {"Vzz_1e21_V_per_m2": 1.52, "asymmetry": 0.1, "isotope": "87Sr", "quadrupole_coupling_size_MHz": 11.2, "highest_NQR_line_MHz": 1.87}, "Pd1": {"Vzz_1e21_V_per_m2": null}, "Pd2": {"Vzz_1e21_V_per_m2": null}, "Pd3": {"Vzz_1e21_V_per_m2": null}, "Bi": {"Vzz_1e21_V_per_m2": -56.0, "asymmetry": 0.0, "Vzz_axis": "along c", "isotope": "209Bi", "quadrupole_coupling_size_MHz": 571, "highest_NQR_line_MHz": 95.2}, "As1": {"Vzz_1e21_V_per_m2": -7.75, "asymmetry": 0.0, "isotope": "75As", "quadrupole_coupling_size_MHz": 58.3, "highest_NQR_line_MHz": 29.1}, "As2": {"Vzz_1e21_V_per_m2": -1.44, "asymmetry": 0.19, "isotope": "75As", "quadrupole_coupling_size_MHz": 10.8, "highest_NQR_line_MHz": 5.44}}}, "structure": {"cell": {"a": 4.478, "c": 10.61}, "sites": [["Sr", "2g", 0, 0.5, 0.2337], ["Pd", "1a", 0, 0, 0], ["Pd", "1b", 0.5, 0.5, 0], ["Pd", "2g", 0, 0.5, 0.6467], ["Bi", "1c", 0.5, 0.5, 0.5], ["As", "1d", 0, 0, 0.5], ["As", "2g", 0, 0.5, 0.8786]], "relaxed_in": "r²SCAN", "starting_structure": "a calculated one from the Alexandria database"}, "ground_state": {"method": "r²SCAN", "program": "dft", "energy_above_hull_meV_per_atom": 66, "magnetic_order": "none"}, "notes_on_the_results": {"notes": ["In 10²¹ V/m², Vzz comes out as +2.87 (asymmetry 0.00) at Pd1, +2.27 (asymmetry 0.00) at Pd2 and −4.02 (asymmetry 0.52) at Pd3. That isn't given as a value, since it's what is left of large parts that cancel, on which our codes have disagreed.", "By Löwdin's projections, Bi's p orbital along the axis of Vzz holds 1.24 electrons, and the two across it 0.96 each on average. These counts move charge from anions to cations, so they compare only between sites with like neighbours, and to about 0.03 electron. In our tests such counts followed large changes of a gradient, but not always those of about 10%.", "At Sr, As1 and As2, a coarser mesh of k-points may change the gradient by up to a quarter, or by 0.04 × 10²¹ V/m² where it is small."]}, "run_times": {"this_property": ["r²SCAN single point with electric field gradients (10 atoms, 1,960 k-points, 800 eV cutoff): 77 s on 16 vCPUs (AMD EPYC).", "r²SCAN single point with electric field gradients (10 atoms, 864 k-points, 800 eV cutoff): 2.9 min on 4 vCPUs (AMD EPYC).", "r²SCAN single point (10 atoms, 432 k-points): 57 s on 4 vCPUs (AMD EPYC).", "Together these used 36 vCPU-minutes."]}}